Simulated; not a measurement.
{"formula": "Zr5NiSn3", "space_group": "P6_3/mcm", "property": "plasma frequency and Fermi velocity", "method": {"name": "r²SCAN", "program": "The DFT code and BoltzTraP2 26.3.1", "known_error": "In our tests on 28 metals, its plasma frequencies missed the measured ones by 13% in the median and were mostly too high, most of all in the magnets Fe and FeSn, at 1.7 and 2.6 times the measured."}, "notes": ["BoltzTraP2 interpolated the bands from 2093 irreducible k-points. The sums over the Fermi surface are at 300 K, without spin–orbit coupling. The plasma frequency is Drude's, unscreened. All electrons are taken to have one mean free path λ, which isn't calculated. Correlations that make electrons heavier are left out."], "values": {"plasma_frequency_eV": 2.89, "rms_fermi_velocity_1e5_m_per_s": 2.77, "resistivity_times_mean_free_path_1e-16_ohm_m2": 17.8, "lowest_plasma_frequency_eV": 1.97, "highest_plasma_frequency_eV": 4.15, "resistivity_times_mean_free_path_along_best_axis_1e-16_ohm_m2": 9.5, "resistivity_times_mean_free_path_along_worst_axis_1e-16_ohm_m2": 31.5}, "structure": {"cell": {"a": 8.64, "c": 5.854}, "sites": [["Zr", "4d", "1/3", "2/3", 0], ["Zr", "6g", 0.2519, 0, 0.25], ["Ni", "2b", 0, 0, 0], ["Sn", "6g", 0.608, 0, 0.25]], "relaxed_in": "r²SCAN", "starting_structure": "a calculated one from the Open Quantum Materials Database"}, "ground_state": {"method": "r²SCAN", "program": "dft", "energy_above_hull_meV_per_atom": 27, "magnetic_order": "none"}, "notes_on_the_results": {"notes": ["The plasma frequency is 1.97 eV in the ab plane and 4.15 along c, with a root mean square of 2.89. On their own k-mesh, these sums have 0.88 states per eV and atom at the Fermi level.", "The resistivity times λ is 31.5 × 10⁻¹⁶ Ω m² in the ab plane and 9.50 along c, with a harmonic mean of 17.8."]}, "run_times": {"this_property": ["r²SCAN single point with band energies, 13 runs (18 atoms, 175 k-points): from 15 s (bands at 35 k-points) to 2.5 min (bands at 698 k-points) on 16 vCPUs (Intel Xeon), summing to 15 min.", "BoltzTraP2, band interpolation and Boltzmann transport, 6 runs (18 atoms, 12 bands): from 3 s (35 irreducible k-points) to 48 s (2,093 irreducible k-points) on 4 vCPUs (AMD EPYC), summing to 72 s.", "Together these used 4.0 vCPU-hours."]}}